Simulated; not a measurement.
{"formula": "Pd3Cu12Au", "space_group": "P4/mmm", "property": "Bader charges", "method": {"name": "r²SCAN, with Bader's analysis of the density", "program": "our DFT code", "known_error": "In our tests on over 100 crystals, our DFT code's and VASP's mean charges of an element differed by 0.01 e in the median, and by about 0.3 e at most, in perchlorates, where our DFT code's match a calculation with all the electrons."}, "notes": ["Sites are numbered by element in the order of the structure's list, and are given only where an element's atoms differ by 0.05 e or more.", "A Bader charge is not an oxidation state: in a salt it's usually smaller, and in an alloy it also counts how the atoms share the space.", "Our own script averages the atoms' charges, and gives any maximum of the density on a bond between two like atoms of a non-metal or metalloid to those atoms.", "Electrons between the atoms, as in an electride, count as an atom's unless the density has a maximum there.", "The values leave out spin–orbit coupling."], "values": {"mean_charges_e": {"Pd": -0.4, "Cu": 0.15, "Au": -0.57}, "charges_of_unlike_sites_e": {"Cu1": 0.13, "Cu2": 0.21, "Cu3": 0.12, "Cu4": 0.13, "Cu5": 0.16}, "mean_basin_volumes_Å3": {"Pd": 15.6, "Cu": 11.3, "Au": 17.9}}, "structure": {"cell": {"a": 3.687, "c": 14.756}, "sites": [["Pd", "1a", 0, 0, 0], ["Pd", "2g", 0, 0, 0.2479], ["Cu", "1c", 0.5, 0.5, 0], ["Cu", "1d", 0.5, 0.5, 0.5], ["Cu", "2h", 0.5, 0.5, 0.2473], ["Cu", "4i", 0, 0.5, 0.1238], ["Cu", "4i", 0, 0.5, 0.3713], ["Au", "1b", 0, 0, 0.5]], "relaxed_in": "r²SCAN", "starting_structure": "a calculated one from the Alexandria database"}, "ground_state": {"method": "r²SCAN", "program": "our DFT code", "energy_above_hull_meV_per_atom": 1, "magnetic_order": "none"}, "run_times": {"this_property": ["Our DFT code, r²SCAN single point with Bader charges (16 atoms, 1,014 k-points): 40 s on 16 vCPUs (Intel Xeon)."]}}